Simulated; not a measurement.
{"formula": "La2RhPd3Sn2", "space_group": "P3m1", "property": "optical response and colour of a metal", "method": {"name": "r²SCAN", "program": "dft", "known_error": "In our tests on 21 metals, its reflectance near 633 nm missed the measured one by 4 percentage points in the median, but by 19 to 28 in copper, TiN and AuAl₂, and in an earlier test by 38 in VN."}, "notes": ["The spectrum is that of independent particles, without local fields or spin–orbit coupling. The free electrons' damping isn't calculated, but taken as 0.1 eV. The transitions between bands are smeared by 0.1 eV, and their lifetimes, which would smooth peaks and dips, are left out.", "A reflectance is a flat surface's at normal incidence, and the colour is that of its mirror reflection in daylight. They and ε are means over polarisations. The film is free-standing and has that mean ε, and the sunlight is AM1.5G. The sphere is far smaller than the wavelength, and a value for a range is a mean over photon energy.", "r²SCAN misplaces the f levels of La, so the transitions from or to them are unreliable.", "The lowest plasmon is taken as the first energy at which ε₁ rises through zero with an ε₂ under 2, or under 5 if that zero is sharp. The strongest peak of energy loss can lie far higher. Over 8 eV ε₁ often grazes zero, so the plasmon can be many eV wide, and another zero could have counted. Its energy hasn't been tested against measurement."], "structure": {"cell": {"a": 4.618, "c": 9.493}, "sites": [["La", "1a", 0, 0, 0], ["La", "1b", "1/3", "2/3", 0.4908], ["Rh", "1a", 0, 0, 0.3119], ["Pd", "1a", 0, 0, 0.6758], ["Pd", "1b", "1/3", "2/3", 0.1701], ["Pd", "1b", "1/3", "2/3", 0.8219], ["Sn", "1c", "2/3", "1/3", 0.2566], ["Sn", "1c", "2/3", "1/3", 0.749]], "relaxed_in": "r²SCAN", "starting_structure": "a calculated one from the Open Quantum Materials Database"}, "values": {"unscreened_plasma_energy_of_free_electrons_eV": 4.63, "least_unscreened_plasma_energy_over_polarisations_eV": 2.83, "polarisation_of_plasmon_and_onset": "across c", "lowest_plasmon_eV": 11.69, "interband_onset_eV": null, "reflectance_percent": {"450 nm": 40, "550 nm": 39, "633 nm": 45, "650 nm": 45}, "permittivity_at_633_nm": {"ε1": -1.0, "ε2": 11}, "interband_ε2": {"0.5 eV": 66, "0.75 eV": 21, "1 eV": 15, "1.25 eV": 10, "1.5 eV": 10, "2 eV": 10, "3 eV": 9.2, "5 eV": 8.1}, "plasmonic_quality_−ε1/ε2_at_633_nm": 0.1, "colour_CIELAB": {"L*": 70, "a*": 4, "b*": 1, "C*": 4}, "sunlight_absorbed_by_an_opaque_piece_percent": 44, "daylight_through_a_10_nm_film_percent": 41, "width_of_hyperbolic_range_eV": 0.0, "absorption_of_a_small_sphere_in_water_um2_per_um3": {"400 to 700 nm": 22, "700 to 1350 nm": 9.1}, "mean_interband_ε2_from_800_to_2500_nm": 19}, "ground_state": {"method": "r²SCAN", "program": "dft", "energy_above_hull_meV_per_atom": 37, "magnetic_order": "none"}, "notes_on_the_results": {"notes": ["The free electrons' plasma energy is 4.63 eV (5.3 across c and 2.8 along c). The plasmon is given for light polarised across c, where the crystal conducts best. That polarisation's ε₁ first rises through zero at 2.13 eV, but with an ε₂ of 9.8 that is too damped to count as a plasmon. The lowest zero that is sharp, or has little loss, is the plasmon at 11.69 eV.", "For light polarised across c, the ε₂ of the transitions between bands is already over 1 at 0.3 eV, the lowest energy that is looked at, so no onset is given. A clear window, in which it stays under 1 just above the plasmon, is looked for only where the plasmon lies under 5 eV.", "At 633 nm, depending on the polarisation, it reflects 42% across c and 50% along c, a contrast of 8 points.", "The absorption of a small sphere of it in water has no strong, clear peak between 0.5 and 5 eV, but rises to 59 μm² per μm³ by 5 eV. The sphere's plasmon needs ε₁ near −3.5 and a small ε₂.", "From 6.33 eV to 6.98 eV, ε₁ is negative for one polarisation and positive for another, and that is the widest of several such stretches. But to count as hyperbolic it has to be larger in size than ε₂ in both, and no such range is 0.05 eV wide. Within that stretch it comes nearest at 6.80 eV, where ε is −1.5 + 4.3i across c and 0.83 + 5.8i along c."]}, "run_times": {"this_property": ["r²SCAN single point with independent-particle optics (8 atoms, 450 k-points, 156 bands, k·p interpolation between the k-points): 2.2 min on 4 vCPUs (AMD EPYC)."]}}